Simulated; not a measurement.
{"formula": "Sc6Ni5Ga", "space_group": "Cmmm", "property": "plasma frequency and Fermi velocity", "method": {"name": "r²SCAN", "program": "The DFT code and BoltzTraP2 26.3.1", "known_error": "In our tests on 28 metals, its plasma frequencies missed the measured ones by 13% in the median and were mostly too high, most of all in the magnets Fe and FeSn, at 1.7 and 2.6 times the measured."}, "notes": ["BoltzTraP2 interpolated the bands from 9255 irreducible k-points. The sums over the Fermi surface are at 300 K, without spin–orbit coupling. The plasma frequency is Drude's, unscreened. All electrons are taken to have one mean free path λ, which isn't calculated. Correlations that make electrons heavier are left out."], "values": {"plasma_frequency_eV": 5.01, "rms_fermi_velocity_1e5_m_per_s": 4.72, "resistivity_times_mean_free_path_1e-16_ohm_m2": 9.63, "lowest_plasma_frequency_eV": 4.71, "highest_plasma_frequency_eV": 5.18, "resistivity_times_mean_free_path_along_best_axis_1e-16_ohm_m2": 8.95, "resistivity_times_mean_free_path_along_worst_axis_1e-16_ohm_m2": 10.7}, "structure": {"cell": {"a": 4.502, "b": 13.489, "c": 6.371}, "sites": [["Sc", "4k", 0, 0, 0.2401], ["Sc", "8n", 0, 0.3292, 0.2464], ["Ni", "2b", 0.5, 0, 0], ["Ni", "4i", 0, 0.1665, 0], ["Ni", "4j", 0, 0.1617, 0.5], ["Ga", "2c", 0.5, 0, 0.5]], "relaxed_in": "r²SCAN", "starting_structure": "a calculated one from the Alexandria database"}, "ground_state": {"method": "r²SCAN", "program": "dft", "energy_above_hull_meV_per_atom": 24, "magnetic_order": "none"}, "notes_on_the_results": {"notes": ["The plasma frequency is 5.18 eV along c, 5.14 along a and 4.71 along b, with a root mean square of 5.01. On their own k-mesh, these sums have 0.69 states per eV and atom at the Fermi level.", "The resistivity times λ is 8.95 × 10⁻¹⁶ Ω m² along a, 9.38 along c and 10.7 along b, with a harmonic mean of 9.63."]}, "run_times": {"this_property": ["r²SCAN single point with band energies, 23 runs (12 atoms, 216 k-points): from 12 s (bands at 80 k-points) to 61 s (bands at 1,029 k-points) on 16 vCPUs, summing to 13 min.", "BoltzTraP2, band interpolation and Boltzmann transport, 4 runs (12 atoms, 8 bands): from 5 s (80 irreducible k-points) to 14 s (1,222 irreducible k-points) on 4 vCPUs (AMD EPYC), summing to 33 s.", "BoltzTraP2, band interpolation and Boltzmann transport, 2 runs (12 atoms, 8 bands): 47 s (3,381 irreducible k-points) and 4.7 min (9,255 irreducible k-points) on 32 vCPUs (AMD EPYC).", "Together these used 6.5 vCPU-hours."]}}